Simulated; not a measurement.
{"formula": "AgSeO3", "space_group": "P-1", "property": "Bader charges", "method": {"name": "r²SCAN+rVV10, with Bader's analysis of the density", "program": "our DFT code", "known_error": "In our tests on over 100 crystals, our DFT code's and VASP's mean charges of an element differed by 0.01 e in the median, and by about 0.3 e at most, in perchlorates, where our DFT code's match a calculation with all the electrons."}, "notes": ["A Bader charge is not an oxidation state: in a salt it's usually smaller, and in an alloy it also counts how the atoms share the space.", "Our own script averages the atoms' charges, and gives any maximum of the density on a bond between two like atoms of a non-metal or metalloid to those atoms.", "The remaining notes are on the crystal's structure and ground state.", "Without a U, the gap in r²SCAN+rVV10 of a compound with moments on an open d shell can be several times too narrow.", "r²SCAN+rVV10 can choose the wrong magnetic order, or give one to a crystal that really has none."], "caution": "The crystal's structure or ground state is in some doubt; see the notes after the results.", "structure": {"cell": {"a": 4.783, "b": 5.612, "c": 7.107, "alpha": 104.16, "beta": 95.91, "gamma": 116.21}, "sites": [["Ag", "2i", 0.1167, 0.254, 0.3923], ["Se", "2i", 0.2295, 0.7257, 0.2367], ["O", "2i", 0.0684, 0.1954, 0.7019], ["O", "2i", -0.0187, 0.6322, 0.8702], ["O", "2i", 0.3528, 0.7018, 0.4691]], "relaxed_in": "r²SCAN+rVV10", "starting_structure": "a calculated one from the Alexandria database"}, "values": {"mean_charges_e": {"Ag": 1.02, "Se": 2.04, "O": -1.02}, "mean_basin_volumes_Å3": {"Ag": 16.9, "Se": 15.8, "O": 14.6}}, "ground_state": {"method": "r²SCAN+rVV10", "program": "our DFT code", "energy_above_hull_meV_per_atom": 105, "magnetic_order": "antiferromagnetic"}, "notes_on_the_results": {"notes": ["The basins leave out 5% of the cell, where the density is under 0.001 electrons per bohr³.", "The remaining notes are on the crystal's structure and ground state.", "The crystal's relaxation moved far from the starting structure.", "Another structure of this formula, one built by analogy in space group Pnma, lies 85 meV per atom below the crystal."]}, "run_times": {"this_property": ["Our DFT code, r²SCAN+rVV10 single point with Bader charges (10 atoms, 280 k-points, spin-polarised): 66 s on 16 vCPUs (AMD EPYC)."]}}